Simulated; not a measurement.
{"material": "SrHfO₃/SrZr₀.₅Ti₀.₅O₃ on SrHfO₃(001)", "family": "junctions of perovskite oxides", "design": {"substrate": "SrHfO3", "face": "001", "first": "SrHfO3", "second": "SrZr0.5Ti0.5O3"}, "junction": "SrHfO₃/SrZr₀.₅Ti₀.₅O₃ on SrHfO₃(001)", "structure": "perovskite", "substrate": "SrHfO₃", "face": "(001)", "method": {"program": "dft", "version": "0.2.0 for most permittivities and relaxations of superlattices", "settings": "PAW at 520 eV. Each layer is relaxed in r²SCAN as a strained bulk crystal. Its band edges are those of a dielectric-dependent hybrid, which is PBE0 with its share of exact exchange set once to the inverse of the layer's electronic permittivity in r²SCAN. r²SCAN adds the shifts from a finer k-mesh and from spin–orbit coupling. The potentials at the atoms of an r²SCAN superlattice line up the two layers, whose middles are held while the interfaces relax, and the barriers are the mean of its two interfaces'."}, "check_against_measurements": {"summary": "The barrier for holes was compared with five measured junctions (Schafranek et al., 2011; Treske et al., 2015; Baniecki et al., 2017; Kim et al., 2019; Hoffmann et al., 2026), which are too few for a verdict. Two of the five are photoemission values that their authors think 0.3 and 0.4 eV too small, and two more junctions were left out since laboratories disagree. Its mean error was 0.58 eV in a value, more than the measured values' mean size of 0.34 eV, and 0.43 eV in a change between two junctions, which beats predicting no change (0.73 eV) only through one of the five. Two barriers calculated as 1.1 eV were measured as 0.16 and 0.30 eV, and one calculated as −0.54 eV as 0.15 eV. HSE06, which hadn't been chosen beforehand, did better on the same five, with 0.37 eV in a value and 0.16 eV in a change. The barrier for electrons did worse than predicting no change, with a mean error of 1.2 eV on six junctions, whose values were derived from valence offsets and gaps, or from tunnelling fits that their authors call underestimates (Kim et al., 2017 and 2019; Cho et al., 2021). Alloys and the gaps are unchecked.", "properties": {"barrier for holes": {"bar": "missed, with too few cases, an error in a change of 0.43 eV, against a bar of 0.35 and 0.73 for predicting no change, and an error in a value of 0.58 eV, against a bar of 0.17", "least_change_taken_as_resolved": "0.75 eV"}}, "failed": {"barrier for electrons": "an error in a change of 0.83 eV, against a bar of 0.13 and 0.27 for predicting no change"}}, "warnings": "An alloy is one small ordered cell, the interfaces are undoped, and the atoms don't vibrate. Whether a layer could be grown, or would relax its strain, separate or take another structure, is untested. Each bulk layer keeps a centre of inversion, so a ferroelectric is calculated unpolarised. The superlattice's free planes can polarise. In five junctions with a titanate, barring their moves in the plane changed the r²SCAN line-up by up to 0.05 eV. Relaxed in the DFT code's r²SCAN, eleven alloys' lattice constants lay from 0.1% below to 0.8% above the interpolated ones, so an alloy's strains can be out by that much. Two B cations in equal amounts are in rock-salt order, whose gap may be far from a random alloy's. The layers share an AO plane at one interface and a BO₂ plane at the other, and the barriers are the mean of the two. Those planes leave no charge even where the cations' valences differ, so any electron gas is left out.", "definitions": "The barrier for electrons is the second layer's conduction edge less the first's, and that for holes is the first's valence edge less the second's. Of the four methods, the last is the result, and the only one that the check against measurements speaks of. The substrate only sets the lattice in the plane. Strain is positive under tension, against a lattice that in an alloy is interpolated linearly between calculated ones.", "barriers_from_the_first_layer_into_the_second_eV": {"r²SCAN": {"electrons": -1.617, "holes": -0.148}, "HSE06": {"electrons": -1.548, "holes": -0.204}, "dielectric-dependent hybrid": {"electrons": -1.694, "holes": -0.418}, "that hybrid with spin–orbit coupling": {"electrons": -1.638, "holes": -0.372}}, "calculated_alignment": "straddling (type I)", "layers": [{"material": "SrHfO₃", "is_an_ordered_model_of_an_alloy": false, "strains_along_the_cell_vectors_in_the_plane_percent": [0.0, 0.0], "principal_strains_in_the_plane_percent": [0.0, 0.0], "strain_along_the_growth_percent": -0.1, "mean_bonds_A": {"Hf–O": 2.082}, "mean_B_O_B_angles_degrees": {"in the plane": 158.0, "across the plane": 157.3}, "electronic_permittivity_r2scan": 4.08, "share_of_exact_exchange": 0.245, "orbitals_of_the_edges_r2scan": {"valence": {"O 2p": 0.979, "Hf 5p": 0.009, "Hf 4f": 0.009}, "conduction": {"O 2p": 0.023, "Hf 5d": 0.977}}, "gap_eV": {"r²SCAN": 4.762, "HSE06": 5.842, "dielectric-dependent hybrid": 6.542, "that hybrid with spin–orbit coupling": 6.437}, "structure_before_relaxing_A": {"symbols": ["O", "O", "O", "O", "O", "O", "O", "O", "O", "O", "O", "O", "Hf", "Hf", "Hf", "Hf", "Sr", "Sr", "Sr", "Sr"], "cell": [[5.78, 0.0, 0.0], [0.0, 5.78, 0.0], [0.0, 0.0, 8.174]], "positions": [[1.3005, 1.5895, -0.204354], [4.1905, 1.3005, 0.204354], [1.5895, 4.4795, -0.204354], [4.4795, 4.1905, 0.204354], [0.288995, 0.0, 2.0435], [2.601005, 2.89, 2.0435], [1.3005, 1.5895, 4.291354], [4.1905, 1.3005, 3.882646], [1.5895, 4.4795, 4.291354], [4.4795, 4.1905, 3.882646], [-0.288995, 0.0, 6.1305], [3.178995, 2.89, 6.1305], [0.0, 0.0, 0.0], [2.89, 2.89, 0.0], [0.0, 0.0, 4.087], [2.89, 2.89, 4.087], [2.89, 0.0, 2.0435], [0.0, 2.89, 2.0435], [2.89, 0.0, 6.1305], [0.0, 2.89, 6.1305]]}, "structure_after_relaxing_A": {"symbols": ["O", "O", "O", "O", "O", "O", "O", "O", "O", "O", "O", "O", "Hf", "Hf", "Hf", "Hf", "Sr", "Sr", "Sr", "Sr"], "cell": [[5.78, 0.0, 0.0], [0.0, 5.78, 0.0], [0.0, 0.0, 8.165971]], "positions": [[1.258834, 1.631939, 7.868337], [4.148834, 1.258061, 0.297634], [1.631166, 4.521939, 7.868337], [4.521166, 4.148061, 0.297634], [0.401186, 0.085236, 2.041493], [2.488814, 2.975236, 2.041493], [1.258834, 1.631939, 4.380619], [4.148834, 1.258061, 3.785352], [1.631166, 4.521939, 4.380619], [4.521166, 4.148061, 3.785352], [5.378814, -0.085236, 6.124478], [3.291186, 2.804764, 6.124478], [0.0, -0.0, 0.0], [2.89, 2.89, 0.0], [0.0, -0.0, 4.082985], [2.89, 2.89, 4.082985], [2.920669, -0.14694, 2.041493], [-0.030669, 2.74306, 2.041493], [2.859331, 0.14694, 6.124478], [0.030669, 3.03694, 6.124478]]}}, {"material": "SrZr₀.₅Ti₀.₅O₃", "is_an_ordered_model_of_an_alloy": true, "strains_along_the_cell_vectors_in_the_plane_percent": [1.98, 1.98], "principal_strains_in_the_plane_percent": [1.98, 1.98], "strain_along_the_growth_percent": -1.25, "mean_bonds_A": {"Zr–O": 2.101, "Ti–O": 1.983}, "mean_B_O_B_angles_degrees": {"in the plane": 166.2, "across the plane": 160.3}, "electronic_permittivity_r2scan": 4.86, "share_of_exact_exchange": 0.206, "orbitals_of_the_edges_r2scan": {"valence": {"O 2p": 0.998}, "conduction": {"O 2p": 0.027, "Zr 4d": 0.275, "Ti 3d": 0.696}}, "gap_eV": {"r²SCAN": 2.997, "HSE06": 4.089, "dielectric-dependent hybrid": 4.429, "that hybrid with spin–orbit coupling": 4.427}, "structure_before_relaxing_A": {"symbols": ["O", "O", "O", "O", "O", "O", "O", "O", "O", "O", "O", "O", "Zr", "Ti", "Ti", "Zr", "Sr", "Sr", "Sr", "Sr"], "cell": [[5.78, 0.0, 0.0], [0.0, 5.78, 0.0], [0.0, 0.0, 7.922439]], "positions": [[1.3005, 1.5895, -0.198055], [4.1905, 1.3005, 0.198055], [1.5895, 4.4795, -0.198055], [4.4795, 4.1905, 0.198055], [0.289009, 0.0, 1.98061], [2.600991, 2.89, 1.98061], [1.3005, 1.5895, 4.159275], [4.1905, 1.3005, 3.763164], [1.5895, 4.4795, 4.159275], [4.4795, 4.1905, 3.763164], [-0.289009, 0.0, 5.941829], [3.179009, 2.89, 5.941829], [0.0, 0.0, 0.0], [2.89, 2.89, 0.0], [0.0, 0.0, 3.96122], [2.89, 2.89, 3.96122], [2.89, 0.0, 1.98061], [0.0, 2.89, 1.98061], [2.89, 0.0, 5.941829], [0.0, 2.89, 5.941829]]}, "structure_after_relaxing_A": {"symbols": ["O", "O", "O", "O", "O", "O", "O", "O", "O", "O", "O", "O", "Zr", "Ti", "Ti", "Zr", "Sr", "Sr", "Sr", "Sr"], "cell": [[5.78, 0.0, 0.0], [0.0, 5.78, 0.0], [-0.00388, 0.0, 7.916133]], "positions": [[1.447312, 1.519612, 7.675696], [4.256512, 1.445839, 0.241638], [1.519607, 4.334161, 7.674494], [4.328807, 4.260388, 0.240437], [0.341484, 0.017135, 2.044948], [2.546576, 2.907135, 1.913119], [1.364572, 1.444161, 4.199705], [4.339252, 1.370388, 3.717629], [1.436867, 4.409612, 4.198503], [4.411548, 4.335839, 3.716428], [5.434636, -0.017135, 5.871185], [3.229543, 2.872865, 6.003014], [-0.0, -0.0, -0.0], [2.89, 2.89, 0.0], [-0.00194, -0.0, 3.958066], [2.88806, 2.89, 3.958066], [2.908577, -0.034151, 1.977064], [-0.020518, 2.855849, 1.981002], [2.867542, 0.034151, 5.939068], [0.016637, 2.924151, 5.935131]]}}], "superlattice": {"thicknesses_A": {"SrHfO₃": 22.5, "SrZr₀.₅Ti₀.₅O₃": 25.7}, "atoms_held": [1, 3, 6, 8, 11, 14, 17, 20, 23, 26, 29, 31, 34, 36, 39, 42, 45, 48, 51, 53, 56, 59, 63, 66, 70, 73, 76, 79, 82, 85, 89, 92, 95, 98, 102, 105, 108, 111, 115, 118], "structure_before_relaxing_A": {"symbols": ["O", "O", "O", "O", "O", "O", "O", "O", "O", "O", "O", "O", "O", "O", "O", "O", "O", "O", "O", "O", "O", "O", "O", "O", "O", "O", "O", "O", "O", "O", "O", "O", "O", "Hf", "Hf", "Hf", "Hf", "Hf", "Hf", "Hf", "Hf", "Hf", "Hf", "Hf", "Sr", "Sr", "Sr", "Sr", "Sr", "Sr", "Sr", "Sr", "Sr", "Sr", "Sr", "O", "O", "O", "O", "O", "O", "O", "O", "O", "O", "O", "O", "O", "O", "O", "O", "O", "O", "O", "O", "O", "O", "O", "O", "O", "O", "O", "O", "O", "O", "O", "O", "O", "O", "O", "O", "O", "O", "O", "Zr", "Zr", "Zr", "Ti", "Ti", "Ti", "Ti", "Ti", "Ti", "Ti", "Zr", "Zr", "Zr", "Sr", "Sr", "Sr", "Sr", "Sr", "Sr", "Sr", "Sr", "Sr", "Sr", "Sr", "Sr", "Sr"], "cell": [[5.78, 0.0, 0.0], [0.0, 5.78, 0.0], [-0.01261, 0.0, 48.183852]], "positions": [[1.246224, 1.631939, 47.886219], [1.258834, 1.631939, 7.868337], [1.258834, 1.631939, 16.034308], [4.148834, 1.258061, 8.463605], [4.148834, 1.258061, 16.629576], [1.618556, 4.521939, 47.886219], [1.631166, 4.521939, 7.868337], [1.631166, 4.521939, 16.034308], [4.521166, 4.148061, 8.463605], [4.521166, 4.148061, 16.629576], [0.401186, 0.085236, 2.041493], [0.401186, 0.085236, 10.207464], [0.401186, 0.085236, 18.373435], [2.488814, 2.975236, 2.041493], [2.488814, 2.975236, 10.207464], [2.488814, 2.975236, 18.373435], [1.258834, 1.631939, 4.380619], [1.258834, 1.631939, 12.54659], [1.258834, 1.631939, 20.712561], [4.148834, 1.258061, 3.785352], [4.148834, 1.258061, 11.951323], [4.148834, 1.258061, 20.117294], [1.631166, 4.521939, 4.380619], [1.631166, 4.521939, 12.54659], [1.631166, 4.521939, 20.712561], [4.521166, 4.148061, 3.785352], [4.521166, 4.148061, 11.951323], [4.521166, 4.148061, 20.117294], [5.378814, 5.694764, 6.124478], [5.378814, 5.694764, 14.290449], [3.291186, 2.804764, 6.124478], [3.291186, 2.804764, 14.290449], [3.291186, 2.804764, 22.45642], [0.0, 0.0, 0.0], [0.0, 0.0, 8.165971], [0.0, 0.0, 16.331942], [2.89, 2.89, 8.165971], [2.89, 2.89, 16.331942], [0.0, 0.0, 4.082985], [0.0, 0.0, 12.248956], [0.0, 0.0, 20.414927], [2.89, 2.89, 4.082985], [2.89, 2.89, 12.248956], [2.89, 2.89, 20.414927], [2.920669, 5.63306, 2.041493], [2.920669, 5.63306, 10.207464], [2.920669, 5.63306, 18.373435], [5.749331, 2.74306, 2.041493], [5.749331, 2.74306, 10.207464], [5.749331, 2.74306, 18.373435], [2.859331, 0.14694, 6.124478], [2.859331, 0.14694, 14.290449], [0.030669, 3.03694, 6.124478], [0.030669, 3.03694, 14.290449], [0.030669, 3.03694, 22.45642], [1.450222, 1.519612, 24.195017], [1.446342, 1.519612, 32.11115], [1.442462, 1.519612, 40.027283], [4.255542, 1.445839, 24.677092], [4.251662, 1.445839, 32.593225], [4.247782, 1.445839, 40.509358], [4.256512, 1.445839, 0.241638], [1.522517, 4.334161, 24.193815], [1.518637, 4.334161, 32.109948], [1.514757, 4.334161, 40.026081], [4.327837, 4.260388, 24.675891], [4.323957, 4.260388, 32.592024], [4.320077, 4.260388, 40.508157], [4.328807, 4.260388, 0.240437], [0.340514, 0.017135, 26.480402], [0.336634, 0.017135, 34.396535], [0.332754, 0.017135, 42.312668], [2.545606, 2.907135, 26.348573], [2.541726, 2.907135, 34.264706], [2.537846, 2.907135, 42.180839], [1.363602, 1.444161, 28.635159], [1.359722, 1.444161, 36.551292], [1.355842, 1.444161, 44.467425], [4.338282, 1.370388, 28.153083], [4.334402, 1.370388, 36.069216], [4.330522, 1.370388, 43.985349], [1.435897, 4.409612, 28.633957], [1.432017, 4.409612, 36.55009], [1.428137, 4.409612, 44.466223], [4.410578, 4.335839, 28.151882], [4.406698, 4.335839, 36.068015], [4.402818, 4.335839, 43.984148], [5.437546, 5.762865, 22.390506], [5.433666, 5.762865, 30.306639], [5.429786, 5.762865, 38.222772], [5.425906, 5.762865, 46.138905], [3.228573, 2.872865, 30.438468], [3.224693, 2.872865, 38.354601], [3.220813, 2.872865, 46.270734], [-0.00097, 0.0, 24.435454], [-0.00485, 0.0, 32.351587], [-0.00873, 0.0, 40.26772], [2.88903, 2.89, 24.435454], [2.88515, 2.89, 32.351587], [2.88127, 2.89, 40.26772], [2.89, 2.89, 0.0], [-0.00291, 0.0, 28.39352], [-0.00679, 0.0, 36.309653], [-0.01067, 0.0, 44.225786], [2.88709, 2.89, 28.39352], [2.88321, 2.89, 36.309653], [2.87933, 2.89, 44.225786], [2.907607, 5.745849, 26.412518], [2.903727, 5.745849, 34.328651], [2.899847, 5.745849, 42.244784], [5.758512, 2.855849, 26.416456], [5.754632, 2.855849, 34.332589], [5.750752, 2.855849, 42.248722], [2.870452, 0.034151, 22.458389], [2.866572, 0.034151, 30.374522], [2.862692, 0.034151, 38.290655], [2.858812, 0.034151, 46.206788], [0.015667, 2.924151, 30.370585], [0.011787, 2.924151, 38.286718], [0.007907, 2.924151, 46.202851]]}, "structure_after_relaxing_A": {"symbols": ["O", "O", "O", "O", "O", "O", "O", "O", "O", "O", "O", "O", "O", "O", "O", "O", "O", "O", "O", "O", "O", "O", "O", "O", "O", "O", "O", "O", "O", "O", "O", "O", "O", "Hf", "Hf", "Hf", "Hf", "Hf", "Hf", "Hf", "Hf", "Hf", "Hf", "Hf", "Sr", "Sr", "Sr", "Sr", "Sr", "Sr", "Sr", "Sr", "Sr", "Sr", "Sr", "O", "O", "O", "O", "O", "O", "O", "O", "O", "O", "O", "O", "O", "O", "O", "O", "O", "O", "O", "O", "O", "O", "O", "O", "O", "O", "O", "O", "O", "O", "O", "O", "O", "O", "O", "O", "O", "O", "O", "Zr", "Zr", "Zr", "Ti", "Ti", "Ti", "Ti", "Ti", "Ti", "Ti", "Zr", "Zr", "Zr", "Sr", "Sr", "Sr", "Sr", "Sr", "Sr", "Sr", "Sr", "Sr", "Sr", "Sr", "Sr", "Sr"], "cell": [[5.78, 0.0, 0.0], [0.0, 5.78, 0.0], [-0.01261, 0.0, 48.183852]], "positions": [[1.443915, 1.50756, 47.985733], [1.258834, 1.631939, 7.868337], [1.258775, 1.633734, 16.032472], [4.148834, 1.258061, 8.463605], [4.147369, 1.257218, 16.629136], [1.490279, 4.325597, 47.984738], [1.631166, 4.521939, 7.868337], [1.631519, 4.52219, 16.036198], [4.521166, 4.148061, 8.463605], [4.522524, 4.148119, 16.630309], [0.361005, 0.07618, 2.039395], [0.401186, 0.085236, 10.207464], [0.400257, 0.093842, 18.36612], [2.554072, 2.933398, 1.980235], [2.488814, 2.975236, 10.207464], [2.495169, 2.974454, 18.380336], [1.240498, 1.645126, 4.344998], [1.258834, 1.631939, 12.54659], [1.245637, 1.652099, 20.707384], [4.116054, 1.222124, 3.789984], [4.148834, 1.258061, 11.951323], [4.141998, 1.257789, 20.143617], [1.643843, 4.52735, 4.328911], [1.631166, 4.521939, 12.54659], [1.654424, 4.548168, 20.695162], [4.543024, 4.117637, 3.781644], [4.521166, 4.148061, 11.951323], [4.533159, 4.13963, 20.122876], [5.387779, 5.690214, 6.119339], [5.378814, 5.694764, 14.290449], [3.277202, 2.805702, 6.108547], [3.291186, 2.804764, 14.290449], [3.241631, 2.850835, 22.49223], [-0.000771, -0.065176, 0.022637], [0.0, 0.0, 8.165971], [-0.00034, 0.001079, 16.327887], [2.89, 2.89, 8.165971], [2.890509, 2.890355, 16.335056], [-0.011438, 0.00352, 4.076048], [-0.0, 0.0, 12.248956], [0.009931, -0.003412, 20.399539], [2.896929, 2.88694, 4.05697], [2.89, 2.89, 12.248956], [2.885832, 2.892713, 20.426429], [2.900188, 5.64738, 1.980413], [2.920669, 5.63306, 10.207464], [2.92338, 5.632592, 18.382641], [5.760836, 2.777257, 1.978888], [5.749331, 2.74306, 10.207464], [5.750346, 2.742164, 18.377635], [2.856101, 0.145701, 6.104151], [2.859331, 0.14694, 14.290449], [0.031477, 3.03749, 6.108354], [0.030669, 3.03694, 14.290449], [0.023818, 3.009198, 22.489534], [1.438356, 1.529763, 24.188211], [1.446342, 1.519612, 32.11115], [1.483447, 1.472922, 40.042312], [4.267355, 1.463055, 24.676453], [4.251662, 1.445839, 32.593225], [4.29984, 1.495372, 40.519928], [4.250784, 1.431432, 0.263846], [1.535729, 4.346842, 24.195793], [1.518637, 4.334161, 32.109948], [1.473643, 4.287572, 40.033746], [4.314576, 4.269862, 24.685371], [4.323957, 4.260388, 32.592024], [4.266998, 4.309338, 40.510506], [4.345272, 4.260995, 0.263963], [0.338027, -0.030564, 26.486024], [0.336634, 0.017135, 34.396535], [0.319419, -0.044075, 42.328451], [2.547862, 2.878892, 26.342742], [2.541726, 2.907135, 34.264706], [2.547928, 2.879125, 42.199256], [1.426742, 1.379207, 28.625719], [1.359722, 1.444161, 36.551292], [1.468443, 1.328503, 44.47132], [4.411288, 1.44682, 28.151876], [4.334402, 1.370388, 36.069216], [4.442759, 1.484736, 44.010087], [1.368929, 4.343529, 28.638602], [1.432017, 4.409612, 36.55009], [1.314646, 4.296081, 44.491742], [4.334063, 4.413368, 28.157265], [4.406698, 4.335839, 36.068015], [4.289352, 4.451088, 44.03168], [5.398061, 5.695323, 22.425702], [5.43428, 5.782677, 30.307743], [5.429786, 5.762865, 38.222772], [5.443766, 5.824983, 46.171954], [3.225585, 2.875748, 30.437419], [3.224693, 2.872865, 38.354601], [3.202092, 2.897462, 46.307338], [-0.000453, 0.072132, 24.446271], [-0.00485, 0.0, 32.351587], [-0.008993, 0.036153, 40.274952], [2.902502, 2.975244, 24.419134], [2.88515, 2.89, 32.351587], [2.883472, 2.932368, 40.27694], [2.878276, 2.808291, 0.051379], [-0.002592, 0.038971, 28.397119], [-0.00679, 0.0, 36.309653], [-0.009203, -0.004968, 44.249672], [2.886445, 2.925082, 28.387721], [2.88321, 2.89, 36.309653], [2.878538, 2.885162, 44.253844], [2.904717, 5.83994, 26.421008], [2.903727, 5.745849, 34.328651], [2.898616, 5.834175, 42.2605], [5.764631, 2.955131, 26.428484], [5.754632, 2.855849, 34.332589], [5.752725, 2.949741, 42.263917], [2.875945, 0.133539, 22.488602], [2.867788, 0.02444, 30.375657], [2.862692, 0.034151, 38.290655], [2.864523, -0.06207, 46.233155], [0.013665, 2.910095, 30.373384], [0.011787, 2.924151, 38.286718], [-0.001066, 2.824601, 46.22846]]}}, "run_times": ["r²SCAN relaxation of a strained layer in the DFT code, 4 runs (20 atoms): 47 to 122 s each on 16 vCPUs (AMD EPYC, Intel Xeon).", "r²SCAN bands and permittivity of a strained layer in the DFT code, 2 runs (20 atoms): 124 to 140 s each on 16 vCPUs (Intel Xeon).", "r²SCAN, HSE06, dielectric-dependent hybrid and spin–orbit levels of a strained layer in the DFT code, 2 runs (20 atoms): 177 to 219 s each on 16 vCPUs (AMD EPYC, Intel Xeon).", "r²SCAN relaxation of the superlattice (120 atoms): 334 s on 16 vCPUs (AMD EPYC)."]}